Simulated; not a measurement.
{"formula": "C16H8N2", "space_group": "P-1", "property": "Bader charges", "method": {"name": "r²SCAN+rVV10, with Bader's analysis of the density", "program": "our DFT code", "known_error": "In our tests on over 100 crystals, our DFT code's and VASP's mean charges of an element differed by 0.01 e in the median, and by about 0.3 e at most, in perchlorates, where our DFT code's match a calculation with all the electrons."}, "notes": ["Sites are numbered by element in the order of the structure's list, and are given only where an element's atoms differ by 0.05 e or more.", "A Bader charge is not an oxidation state: in a salt it's usually smaller, and in an alloy it also counts how the atoms share the space.", "Our own script averages the atoms' charges, and gives any maximum of the density on a bond between two like atoms of a non-metal or metalloid to those atoms."], "caution": "The crystal's structure or ground state is in some doubt; see the notes after the results.", "structure": {"cell": {"a": 3.739, "b": 8.262, "c": 9.004, "alpha": 72.6, "beta": 78.53, "gamma": 88.38}, "sites": [["C", "2i", 0.0111, 0.2671, 0.4085], ["C", "2i", 0.0473, 0.8461, 0.6758], ["C", "2i", 0.0934, 0.1907, 0.1653], ["C", "2i", 0.2082, 0.4158, 0.3318], ["C", "2i", 0.2969, 0.344, 0.0816], ["C", "2i", 0.3547, 0.4595, 0.1667], ["C", "2i", 0.3812, 0.2747, 0.8328], ["C", "2i", 0.4434, 0.3878, 0.9172], ["H", "2i", 0.0483, 0.1022, 0.1025], ["H", "2i", 0.1001, 0.7655, 0.4652], ["H", "2i", 0.2063, 0.963, 0.6151], ["H", "2i", 0.2574, 0.502, 0.3963], ["N", "2i", 0.327, 0.1835, 0.7632]], "relaxed_in": "r²SCAN+rVV10", "starting_structure": "a measured one from the Crystallography Open Database"}, "values": {"mean_charges_e": {"C": 0.12, "H": 0.08, "N": -1.27}, "charges_of_unlike_sites_e": {"C1": -0.03, "C2": -0.02, "C3": -0.02, "C4": -0.03, "C5": 0.01, "C6": 0.01, "C7": 0.92, "C8": 0.09}, "mean_basin_volumes_Å3": {"C": 10.1, "H": 6.4, "N": 22.9}}, "ground_state": {"method": "r²SCAN+rVV10", "program": "our DFT code", "energy_above_hull_meV_per_atom": 248, "magnetic_order": "none"}, "notes_on_the_results": {"notes": ["The remaining notes are on the crystal's structure and ground state.", "In our tests on crystals of molecules, so narrow a gap in r²SCAN+rVV10 was typically 25 to 40% narrower than HSE06's, which may itself be too narrow."]}, "run_times": {"this_property": ["Our DFT code, r²SCAN+rVV10 single point with Bader charges (26 atoms, 160 k-points): 11 s on 16 vCPUs (AMD EPYC)."]}}